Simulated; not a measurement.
{"formula": "LaYMn4Ge4", "space_group": "P4/mmm", "property": "surface energy and work function", "of": {"face": "(0 0 1)", "terminations": ["Ge, with 2 Mn at 1.47 Å beneath it as cut", "La, with Ge at 1.35 Å beneath it as cut"]}, "method": {"name": "r²SCAN on a slab", "program": "dft", "known_error": "In our r²SCAN tests on four faces of Fe and Ni, work functions were 0.25 to 1.0 eV too low, and Fe's mean surface energy matched measurement; other magnets' are untested."}, "notes": ["The slab was started in the crystal's magnetic order, and no other was tried at the face.", "The surface stress is rough: in our test on one face of a metal, it went from 0.8 to 1.9 N/m with the mesh and the thickness.", "The moments are sizes, for each element's outermost atoms, however deep those lie. Each is within a sphere whose radius is about 0.4 of its atom's shortest bond, so a change in that bond at the face changes the value by that alone.", "The cut breaks 23.2 La–Ge (3.23 Å), 23.2 La–Mn (3.50 Å) and 5.8 Ge–Ge (2.69 Å) bonds per nm², for the two new faces together.", "The slab's two sides differ, so its energy and stress are their means, and any pair of numbers is in the order of the terminations.", "The slab is bare and stoichiometric. A learned potential (PET-OMat) chose its cut and starting positions, from which r²SCAN relaxed it, with its middle held. A reconstruction may have been missed, and no other thickness was tried.", "The remaining notes are on the crystal's structure and ground state.", "r²SCAN can give a metal moments that are too large, or that the real one lacks, and can choose the wrong order.", "r²SCAN's large moments on Mn made several metals' volumes over 5% too large in our tests."], "structure": {"cell": {"a": 4.155, "c": 10.949}, "sites": [["La", "1a", 0, 0, 0], ["Y", "1d", 0.5, 0.5, 0.5], ["Mn", "4i", 0, 0.5, 0.2572], ["Ge", "2g", 0, 0, 0.386], ["Ge", "2h", 0.5, 0.5, 0.123]], "relaxed_in": "r²SCAN", "starting_structure": "a guess, made by putting other elements into another crystal's structure, and relaxing or resizing it with learned potentials", "slab": {"atoms": 20, "thickness_A": 21.9, "surface_cell": {"a": 4.15, "b": 4.15, "gamma": 90.0}}}, "values": {"mean_surface_energy_J_per_m2": 1.46, "work_function_eV": [4.96, 2.47], "mean_tensile_surface_stress_averaged_over_directions_N_per_m": 0.4, "outer_atoms_move_out_from_slab_middle_A": [{"Ge": -0.22}, {"La": -0.25}], "moment_within_spheres_of_topmost_atoms_μB": [{"Mn": 3.42}, {"Mn": 3.62}], "their_moment_within_spheres_in_the_crystal_μB": [{"Mn": 3.61}, {"Mn": 3.61}]}, "ground_state": {"method": "r²SCAN", "program": "dft", "energy_above_hull_meV_per_atom": 0, "magnetic_order": "antiferromagnetic"}, "notes_on_the_results": {"notes": ["Another cut of this face gives 1.22 J/m²."]}, "run_times": {"this_property": ["The learned potential PET-OMat, first guess at the structure, which DFT may not use (20 atoms): 7 s on 4 vCPUs (AMD EPYC).", "The learned potential PET-OMat, screening and relaxations of candidate slabs, 4 runs: from 29 s (at most 96 atoms, 1 face) to 2.3 min (at most 96 atoms, 8 faces) on 16 vCPUs (AMD EPYC), summing to 4.6 min.", "r²SCAN relaxation in a fixed cell, 4 runs (spin-polarised, cell with vacuum): from 1.9 min (20 atoms, 81 k-points, 5 steps) to 11 min (60 atoms, 18 k-points, 5 steps) on 16 vCPUs (Intel Xeon), summing to 21 min.", "r²SCAN single point, 8 runs (spin-polarised): from 92 s (20 atoms, 169 k-points, cell with vacuum) to 7.9 min (60 atoms, 39 k-points, cell with vacuum) on 16 vCPUs, summing to 29 min.", "Together these used 15 vCPU-hours.", "These runs were for 4 cuts of its faces together."]}}